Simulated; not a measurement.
{"formula": "AuP2O6", "space_group": "C2/c", "property": "band gap", "method": {"name": "HSE06, without phonons or spin–orbit coupling, but for the values that name the coupling", "program": "dft", "known_error": "We have no test on such magnets, and in our tests on 44 magnetic insulators of 3d metals HSE06 missed the measured gap by 0.7 eV on average."}, "notes": ["HSE06's band edges were sought on its k-mesh, at points where the ground state's bands lie at or near their edges, and where its own levels pointed to a narrower gap. So a place that symmetry doesn't fix is usually taken from those bands, and is only rough.", "That is with the moments along c, and is only an estimate, since a magnet's band edges may be other states in the two methods.", "Coordinates of k are in the reciprocal axes of the conventional cell.", "The remaining notes are on the crystal's structure and ground state.", "r²SCAN can choose the wrong magnetic order, or give one to a crystal that really has none."], "structure": {"cell": {"a": 9.276, "b": 12.212, "c": 4.6, "beta": 96.28}, "sites": [["Au", "4e", 0, 0.2195, 0.25], ["P", "8f", 0.2243, 0.4258, 0.451], ["O", "8f", 0.1163, 0.0946, 0.4956], ["O", "8f", 0.1213, 0.3373, 0.515], ["O", "8f", 0.1838, 0.4658, 0.1233]], "relaxed_in": "r²SCAN", "starting_structure": "a calculated one from the Alexandria database"}, "values": {"band_gap_eV": 2.63, "gap_type": "indirect", "valence_top_at": "zone-boundary point k = (0, 0, 0.5)", "conduction_bottom_at": "near k = (0.67, 0, −0.17)", "least_direct_gap_eV": 2.73, "least_direct_gap_at": "zone-boundary point k = (0, 0, 0.5)", "band_gap_with_spin_orbit_eV": 2.55, "sizes_of_the_largest_moments_within_atomic_spheres_μB": {"Au": 0.59}}, "ground_state": {"method": "r²SCAN", "program": "dft", "energy_above_hull_meV_per_atom": 40, "band_gap_eV": 1.25, "band_gap_with_spin_orbit_eV": 1.17, "magnetic_order": "antiferromagnetic"}, "notes_on_the_results": {"notes": ["The gap with spin–orbit coupling is HSE06's, less the 0.08 eV that the coupling takes from the gap in r²SCAN on this structure."]}, "run_times": {"this_property": ["HSE06 single point with band energies (18 atoms, 36 k-points, bands at 5 k-points, spin-polarised): 77 s on 16 vCPUs (AMD EPYC)."]}}